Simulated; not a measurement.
{"material": "amorphous Ta₃₁Te₆₉ oxide", "nominal_atomic_percent": {"O": 68.3, "Ta": 9.83, "Te": 21.87}, "how_its_cells_were_made": "The learned potential PET-MAD-S 1.6 cooled 6 melts of about 101 atoms (starting temperature 3700 to 4400 K) at 81 to 96 K/ps, with its pressure corrected to DFT's, to 45% of their starting temperature, and then to 300 K in a few ps. VASP, in r²SCAN+rVV10 without spin, then relaxed each glass's atoms and volume at 0 K. Springs kept the hot anions from pairing. So fast a quench leaves more disorder than a real glass has, and the composition may really crystallise or unmix.", "cells": 6, "density": {"method": "The volume that VASP's r²SCAN+rVV10 gave after the learned potential's quench.", "known_error": "It was 4% from the measured density (root mean square) in 45 oxide glasses and dense films.", "g_per_cm3": 6.16}, "thermal_conductivity": {"method": "Calculated by the harmonic theory of Allen and Feldman, in r²SCAN+rVV10 without spin, by our plane-wave PAW DFT code. That relaxed each cell's atoms again at its volume, to 0.003 eV/Å, and found its force constants by perturbation theory, at 500 eV and Γ. They were interpolated to 4×4×4 wavevectors, with the long-ranged forces of the Born charges. A mode's diffusivity sums its couplings to the others by the heat flux, and we gave that sum's delta function a Gaussian's standard deviation of 0.95 to 0.98 meV, which is four spacings of the lower half of the modes. The modes have Bose–Einstein statistics, and the structure is frozen at every temperature. Anharmonicity, the long free paths of sound waves, any electrons' heat and a film's interfaces are left out.", "known_error": "It usually reads low, and it failed its check on films. For about 55 bulk oxide glasses at room temperature, it gave a median 0.8 of the measured value, and 0.65 to 1.1 for eight in ten. About a quarter of those were measured as diffusivities, which we multiplied by our own heat capacities. For 19 oxide and nitride films the median was 0.8 too, but that range was 0.5 to 1.6, and it predicted the changes between one laboratory's films no better than assuming none. In–Zn and In–Ga–Zn oxides read 0.45 to 0.75, and no oxide of Hf or Zr could be checked. Other temperatures are nearly unchecked, and the cold values can be much lower still, as Si₃N₄'s was at 100 K.", "numerical_tests": "In tests on three to fourteen oxide cells each, other k-points, a higher cutoff or HSE06 moved the value at 300 K by under 2%. Twice the atoms moved Al₂O₃'s by 2%, and SiO₂'s by −1 ± 8%. VASP's force constants, with our own sum, agreed within 3% in two cells.", "cautions": ["Some of these results are doubtful; see the notes after them."], "at_300_k_w_per_m_k": 0.56, "its_standard_error_over_the_cells": 0.02, "by_cell_at_300_k_w_per_m_k": {"1": 0.508, "2": 0.556, "3": 0.592, "4": 0.613, "5": 0.519, "6": 0.573}, "thermal_diffusivity_at_300_k_mm2_per_s": 0.268, "by_temperature_w_per_m_k": {"100 K": 0.313, "150 K": 0.409, "200 K": 0.477, "250 K": 0.525, "300 K": 0.56, "400 K": 0.605, "500 K": 0.631, "600 K": 0.647}, "notes_on_the_results": {"cautions": ["In cells 1 and 6, some interpolated modes away from Γ are imaginary, and are left out."]}}, "minimum_thermal_conductivity": {"method": "Cahill and Pohl's formula, for comparison, with the speeds of sound from Voigt's averages of VASP's r²SCAN+rVV10 elastic constants. For those a learned potential proposed how the ions follow a strain.", "known_error": "For about 75 oxides and nitrides, the value at 300 K was a median 1.0 times the measured one, and 0.7 to 1.6 for eight in ten. Such cells' Young's moduli average about a fifth under the measured ones, so the speeds are probably a tenth low.", "longitudinal_and_transverse_speeds_km_per_s": [3.31, 1.91], "at_300_k_w_per_m_k": 0.62, "at_high_temperature_w_per_m_k": 0.64}, "thermodynamics": {"method": "Our harmonic sums over the same r²SCAN+rVV10 modes of our DFT code, at constant volume.", "known_error": "They weren't checked against measurements. They leave out anharmonicity, expansion, the glass transition and the configurational entropy.", "heat_capacity_j_per_g_k": {"100 K": 0.161, "150 K": 0.226, "200 K": 0.275, "250 K": 0.312, "300 K": 0.339, "400 K": 0.374, "500 K": 0.394, "600 K": 0.407}, "vibrational_entropy_at_300_k_j_per_k_and_mole_of_atoms": 22.8, "zero_point_energy_mev_per_atom": 64.9}, "vibrations": {"method": "Our sums over the same harmonic r²SCAN+rVV10 modes and Allen–Feldman diffusivities of our DFT code, with the cells pooled. A participation ratio is 1 where all atoms share a mode's energy equally.", "known_error": "They weren't checked against measurements. In four cells of various glasses, VASP's wavenumbers agreed within about 5 cm⁻¹ (root mean square). So small a cell describes the lowest band poorly, and overstates a localised mode's participation ratio.", "columns": ["per cent of the modes", "their mean diffusivity in mm²/s", "per cent of the conductivity at 300 K", "their mean participation ratio at Γ", "per cent of the infrared intensity at Γ, by the Born charges of every cell"], "by_wavenumber_per_cm": {"0 to 50": [4.3, 0.549, 11.4, 0.27, 0.3], "50 to 100": [9.9, 0.348, 16.5, 0.29, 1.5], "100 to 150": [9.8, 0.292, 13.4, 0.35, 3.2], "150 to 200": [10.1, 0.257, 11.9, 0.39, 4.4], "200 to 250": [8.9, 0.245, 9.6, 0.39, 6.0], "250 to 300": [7.9, 0.255, 8.5, 0.37, 9.4], "300 to 350": [6.9, 0.263, 7.2, 0.34, 8.0], "350 to 400": [6.2, 0.219, 5.0, 0.29, 5.8], "400 to 450": [5.7, 0.183, 3.7, 0.22, 6.0], "450 to 500": [4.5, 0.142, 2.1, 0.15, 4.9], "500 to 550": [3.1, 0.129, 1.2, 0.11, 5.9], "550 to 600": [3.2, 0.17, 1.4, 0.14, 10.0], "600 to 650": [4.9, 0.202, 2.4, 0.18, 15.7], "650 to 700": [4.2, 0.223, 2.1, 0.2, 8.5], "700 to 750": [2.8, 0.273, 1.5, 0.19, 3.7], "750 to 800": [2.8, 0.281, 1.3, 0.18, 3.2], "800 to 850": [2.1, 0.217, 0.7, 0.14, 1.7], "850 to 900": [1.3, 0.08, 0.1, 0.1, 0.8], "900 to 950": [1.2, 0.036, 0.1, 0.07, 0.6], "950 to 1000": [0.2, 0.016, 0.0, 0.05, 0.1]}}, "dielectric_response": {"method": "Perturbation theory in r²SCAN+rVV10 by our DFT code, on a shifted 2×2×2 mesh, with the ions' part from the harmonic modes at Γ. One soft mode can dominate that part in a cell, so these are medians over every cell.", "known_error": "These weren't themselves checked against measurements. In 356 oxide cells both constants were a median 2% above those of a method in VASP, whose static constant erred by about 25% against measured oxides. That one was 1.6 to 1.8 times too high for five of nine films with much La or Zr, and only 0.4 to 0.6 of the four highest measured constants, those of Nb₂O₅, SrTa₂O₆, LaLuO₃ and a bismuth borate.", "electronic_dielectric_constant": 4.56, "static_dielectric_constant": 25.0, "mean_born_charges_e": {"O": -2.38, "Ta": 6.55, "Te": 4.48}}, "run_times": ["r²SCAN+rVV10 relaxation, perturbation theory with a field and Allen–Feldman sums in our DFT code, 6 runs (101 atoms): 695 to 1,338 s each on 16 vCPUs (AMD EPYC)."]}